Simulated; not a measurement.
{"formula": "Cs2Cu3SnF12", "space_group": "P2_1/c", "property": "Bader charges", "method": {"name": "r²SCAN+U (U = 3 eV on Cu), with Bader's analysis of the density", "program": "our DFT code", "known_error": "In our tests on over 100 crystals, our DFT code's and VASP's mean charges of an element differed by 0.01 e in the median, and by about 0.3 e at most, in perchlorates, where our DFT code's match a calculation with all the electrons."}, "notes": ["A Bader charge is not an oxidation state: in a salt it's usually smaller, and in an alloy it also counts how the atoms share the space.", "Our own script averages the atoms' charges, and gives any maximum of the density on a bond between two like atoms of a non-metal or metalloid to those atoms.", "The values leave out spin–orbit coupling.", "The remaining notes are on the crystal's structure and ground state.", "A non-collinear magnetic order, of which none was calculated, may be lower.", "In our tests on five chlorides and bromides, the gap in r²SCAN with a U was up to 1.5 eV too narrow. We have tested no fluoride, whose gap may be several eV too narrow.", "r²SCAN+U can choose the wrong magnetic order, or give one to a crystal that really has none."], "structure": {"cell": {"a": 7.915, "b": 7.095, "c": 12.308, "beta": 121.62}, "sites": [["Cs", "4e", 0.3239, 0.002, 0.6092], ["Cu", "2a", 0, 0, 0], ["Cu", "4e", 0.0105, 0.2299, 0.257], ["Sn", "2b", 0.5, 0, 0], ["F", "4e", 0.026, 0.7101, 0.6052], ["F", "4e", 0.0529, 0.524, 0.815], ["F", "4e", 0.0836, 0.1757, 0.1355], ["F", "4e", 0.3325, 0.5421, 0.5729], ["F", "4e", 0.3299, 0.6655, 0.3536], ["F", "4e", 0.3481, 0.2258, 0.9054]], "relaxed_in": "r²SCAN+U (U = 3 eV on Cu)", "starting_structure": "a calculated one from the Materials Project"}, "values": {"mean_charges_e": {"Cs": 0.95, "Cu": 1.45, "Sn": 2.82, "F": -0.76}, "mean_basin_volumes_Å3": {"Cs": 37.5, "Cu": 9.2, "Sn": 9.3, "F": 15.0}}, "ground_state": {"method": "r²SCAN+U", "program": "our DFT code", "energy_above_hull_meV_per_atom": 0, "magnetic_order": "antiferromagnetic"}, "run_times": {"this_property": ["Our DFT code, r²SCAN+U single point with Bader charges (36 atoms, 72 k-points, spin-polarised): 2.3 min on 16 vCPUs (AMD EPYC)."]}}